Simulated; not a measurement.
{"formula": "Cs2MgNp2Se6", "space_group": "C2/m", "property": "band gap", "method": {"name": "HSE06, without phonons or spin–orbit coupling", "program": "dft", "known_error": "We have no test on such magnets, and in our tests on four magnetic dioxides of actinides HSE06 missed the measured gap by 0.3 eV on average."}, "notes": ["Whether the gap is direct is judged in the zone of the magnetic cell, which is twice as large as the crystal's primitive cell and folds its bands.", "HSE06 with spin–orbit coupling isn't set up here for magnets.", "Spin–orbit coupling, which is left out, splits a partly filled f shell, and may change this gap markedly.", "The remaining notes are on the crystal's structure and ground state.", "A partly filled 5f shell has several states in r²SCAN, and a calculation can end in one that is up to 0.1 eV per atom above the lowest, with another gap and another ranking of the magnetic orders.", "The ground state's moments on neptunium are the spins alone, without the orbital moments that spin–orbit coupling brings. The real moments on neptunium, and their order, may be quite different, or they may vanish.", "r²SCAN puts the filled 5f levels of neptunium too high and the empty ones too low, so the real gap may be much wider than r²SCAN's.", "r²SCAN+rVV10 can choose the wrong magnetic order, or give one to a crystal that really has none."], "values": {"band_gap_eV": 2.34, "gap_type": "indirect", "least_direct_gap_eV": 2.38, "band_gap_with_spin_orbit_eV": null}, "structure": {"cell": {"a": 7.129, "b": 12.297, "c": 8.79, "beta": 105.46}, "sites": [["Cs", "4g", 0, 0.1657, 0], ["Mg", "2c", 0, 0, 0.5], ["Np", "4h", 0, 0.3332, 0.5], ["Se", "4i", 0.2717, 0, 0.3194], ["Se", "8j", 0.226, 0.1653, 0.6813]], "relaxed_in": "r²SCAN+rVV10", "starting_structure": "a calculated one from the Alexandria database"}, "ground_state": {"method": "r²SCAN+rVV10", "program": "dft", "energy_above_hull_meV_per_atom": 24, "band_gap_eV": 1.22, "magnetic_order": "antiferromagnetic"}, "run_times": {"this_property": ["HSE06 single point with band energies, 2 runs (22 atoms, 12 k-points, bands at 9 k-points, spin-polarised): 21 to 23 min each on 32 vCPUs (Intel Xeon).", "PBEsol+U single point, 2 runs (22 atoms, 4 k-points, spin-polarised): 41 s to 2.1 min each on 4 vCPUs (Intel Xeon).", "PBEsol+U single point (22 atoms, 4 k-points, spin-polarised): 77 s on 16 vCPUs (Intel Xeon).", "PBEsol+U search for the lowest filling of the orbitals (22 atoms, 4 k-points, spin-polarised, light settings): 14 min on 4 vCPUs (Intel Xeon).", "Together these used 25 vCPU-hours."]}}